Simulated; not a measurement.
{"formula": "EuB4O7", "space_group": "Pmn2_1", "property": "Mössbauer parameters", "of": {"nucleus": "151Eu"}, "method": {"name": "r²SCAN", "program": "dft", "known_error": "In our tests its isomer shifts missed 26 measured ones by 1.3 mm/s on average, of a range of 14."}, "notes": ["The parameters are for atoms at rest. Velocities are for the γ ray of 21.54 keV. The coupling is eQVzz, for the ground level's tabulated quadrupole moment Q of +903 mb (Stone, IAEA, INDC(NDS)-0833, 2021).", "The isomer shift is against EuF₃, from the density at the nucleus by a straight line that is fitted to the measured shifts of 26 sites. It spreads the shifts of Eu(II) about half as widely again as they are measured. For Eu(III) it has held only in oxides and a fluoride. Beside Cl and Br, r²SCAN left that ion partly divalent, and its shift 4 mm/s too low. We haven't compared this nucleus's calculated couplings with measured ones.", "Spin–orbit coupling is left out, which can move the gradients at and beside Eu. In our tests it moved some heavy elements' by next to nothing, and Bi's in Bi₂Se₃ by over half.", "The gradients are those of the magnetic state, whose order, uneven filling of the orbitals or slight distortion can give a site a gradient or an asymmetry that the structure's symmetry forbids.", "Where the asymmetry is near 1, the signs and Vzz's axis say little.", "The remaining notes are on the crystal's structure and ground state.", "r²SCAN can make the volume of a compound of divalent Eu 5% too small.", "r²SCAN puts europium's filled 4f states too high, so the real gap may be much wider than r²SCAN's.", "r²SCAN can choose the wrong magnetic order, or give one to a crystal that really has none."], "caution": "The crystal's structure or ground state is in some doubt; see the notes after the results.", "values": {"sites": {"Eu": {"isomer_shift_mm_per_s": -15.1, "quadrupole_coupling_mm_per_s": 8.05, "Vzz_1e21_V_per_m2": 6.4, "asymmetry": 0.83, "Vzz_axis": "along a"}}}, "structure": {"cell": {"a": 10.723, "b": 4.43, "c": 4.237}, "sites": [["Eu", "2a", 0, 0.2101, 0], ["B", "4b", 0.1216, 0.6739, 0.4721], ["B", "4b", 0.2489, 0.822, 0.9969], ["O", "2a", 0, 0.7723, 0.5786], ["O", "4b", 0.1355, 0.7264, 0.1361], ["O", "4b", 0.1415, 0.3572, 0.544], ["O", "4b", 0.2222, 0.8681, 0.64]], "relaxed_in": "r²SCAN", "starting_structure": "a measured one from the Crystallography Open Database"}, "ground_state": {"method": "r²SCAN", "program": "dft", "energy_above_hull_meV_per_atom": 0, "magnetic_order": "ferromagnetic", "kind_of_order_is_decided_in_this_method": false}, "notes_on_the_results": {"notes": ["No hyperfine field is given, since in our tests at Eu and Gd its contact part was 3 to 8 times the whole measured field.", "The remaining notes are on the crystal's structure and ground state.", "Going by its formulas, the lowest mixture of competing phases holds more trivalent Eu than the crystal does. r²SCAN binds that ion too weakly, and so puts the crystal too low against that mixture.", "The magnetic order is undecided, since the lowest states are too close to rank with confidence.", "The gap depends on the order: in r²SCAN and on the same k-points, another state, with opposed spins and no net moment, has a gap that is 0.21 eV wider."]}, "run_times": {"this_property": ["r²SCAN single point with electric field gradients (24 atoms, 196 k-points, spin-polarised): 36 s on 16 vCPUs (AMD EPYC)."]}}